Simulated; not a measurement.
{"formula": "Sc2SiSe", "space_group": "P4/mmm", "property": "plasma frequency and Fermi velocity", "method": {"name": "r²SCAN", "program": "The DFT code and BoltzTraP2 26.3.1", "known_error": "In our tests on 28 metals, its plasma frequencies missed the measured ones by 13% in the median and were mostly too high, most of all in the magnets Fe and FeSn, at 1.7 and 2.6 times the measured."}, "notes": ["BoltzTraP2 interpolated the bands from 585 irreducible k-points. The sums over the Fermi surface are at 300 K, without spin–orbit coupling. The plasma frequency is Drude's, unscreened. All electrons are taken to have one mean free path λ, which isn't calculated. Correlations that make electrons heavier are left out."], "structure": {"cell": {"a": 3.87, "c": 5.448}, "sites": [["Sc", "1a", 0, 0, 0], ["Sc", "1d", 0.5, 0.5, 0.5], ["Si", "1b", 0, 0, 0.5], ["Se", "1c", 0.5, 0.5, 0]], "relaxed_in": "r²SCAN", "starting_structure": "a calculated one from the Alexandria database"}, "values": {"plasma_frequency_eV": 2.87, "rms_fermi_velocity_1e5_m_per_s": 5.34, "resistivity_times_mean_free_path_1e-16_ohm_m2": 34.8, "lowest_plasma_frequency_eV": 2.72, "highest_plasma_frequency_eV": 3.15, "resistivity_times_mean_free_path_along_best_axis_1e-16_ohm_m2": 33.2, "resistivity_times_mean_free_path_along_worst_axis_1e-16_ohm_m2": 35.6}, "ground_state": {"method": "r²SCAN", "program": "dft", "energy_above_hull_meV_per_atom": 70, "magnetic_order": "none"}, "notes_on_the_results": {"notes": ["The plasma frequency is 2.72 eV in the ab plane and 3.15 along c, with a root mean square of 2.87. On their own k-mesh, these sums have 0.23 states per eV and atom at the Fermi level.", "The resistivity times λ is 35.6 × 10⁻¹⁶ Ω m² in the ab plane and 33.2 along c, with a harmonic mean of 34.8.", "The remaining notes are on the crystal's structure and ground state.", "Another structure of this formula, one from Alexandria in space group Cmcm, lies 67 meV per atom below the crystal."]}, "run_times": {"this_property": ["r²SCAN single point with band energies, 5 runs (4 atoms, 490 k-points): from 11 s to 27 s (both of those: bands at 320 k-points) on 4 vCPUs (Intel Xeon), summing to 86 s.", "BoltzTraP2, band interpolation and Boltzmann transport, 3 runs (4 atoms, 5 bands): from 6 s (100 irreducible k-points) to 8 s (245 irreducible k-points) on 4 vCPUs (AMD EPYC), summing to 21 s.", "Together these used 7.1 vCPU-minutes."]}}